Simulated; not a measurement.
{"material": "amorphous Ga₁₂Se₅₃S₃₅", "nominal_atomic_percent": {"Ga": 12.0, "S": 35.0, "Se": 53.0}, "how_its_cells_were_made": "A learned potential (a NEP) cooled 6 melts of about 100 atoms (starting temperature 1200 K) at 0.7 K/ps, under 0.3 GPa, and another, PET-MAD, annealed them. VASP, in r²SCAN+rVV10 without spin, then relaxed each glass's atoms and volume at 0 K. The melts were cooled under a load, which was chosen to bring six trial glasses near their measured densities. So fast a quench leaves more disorder than a real glass has, and the composition may really crystallise or unmix.", "cell": "Number 2 of 6. One cell's values scatter about the glass's.", "atoms_in_the_cell": {"Ga": 12, "S": 35, "Se": 53}, "structure": {"method": "A learned potential's quench, last relaxed in r²SCAN+rVV10 by our DFT code.", "cubic_cell_side_angstrom": 14.004, "positions_angstrom": {"Ga": [[3.22, 10.21, 12.7], [5.01, 3.06, 5.74], [6.46, 12.63, 2.3], [7.07, 7.53, 9.66], [0.71, 8.92, 9.87], [1.63, 7.08, 7.65], [3.42, 7.87, 4.56], [3.95, 7.54, 10.53], [2.6, 12.17, 10.35], [4.78, 8.59, 7.15], [5.92, 10.63, 9.92], [7.88, 10.16, 7.23]], "S": [[1.89, 0.3, 11.11], [9.18, 6.33, 9.83], [7.66, 4.74, 7.15], [10.86, 1.74, 4.44], [7.39, 9.31, 10.95], [0.17, 5.55, 6.82], [10.37, 8.02, 1.38], [3.57, 3.54, 7.52], [11.57, 6.36, 12.37], [3.66, 6.65, 6.61], [8.32, 10.52, 4.96], [9.95, 3.43, 13.14], [13.58, 9.31, 1.47], [1.77, 6.86, 9.99], [2.32, 4.21, 3.67], [6.73, 11.81, 8.18], [12.52, 8.83, 10.46], [6.32, 12.6, 4.68], [5.32, 0.42, 1.55], [0.33, 13.09, 8.33], [5.81, 10.67, 1.43], [4.38, 7.34, 2.55], [2.84, 11.0, 0.82], [4.43, 9.78, 5.3], [1.3, 10.61, 11.41], [8.69, 13.15, 2.51], [7.01, 8.05, 7.37], [9.71, 12.38, 10.2], [5.47, 6.01, 9.91], [4.07, 9.44, 9.14], [12.48, 8.21, 12.4], [2.25, 12.45, 8.13], [8.16, 3.65, 12.27], [2.93, 1.64, 7.6], [9.2, 3.53, 6.87]], "Se": [[6.2, 1.99, 8.81], [1.03, 12.22, 0.97], [8.27, 13.79, 11.07], [4.02, 8.04, 12.83], [12.37, 11.23, 6.14], [13.89, 0.88, 13.46], [11.88, 11.95, 13.02], [10.12, 9.9, 8.26], [6.55, 1.35, 6.57], [11.11, 1.9, 11.89], [0.24, 3.15, 12.74], [8.97, 5.31, 3.38], [8.51, 13.13, 13.44], [6.82, 2.1, 13.31], [11.66, 9.31, 2.59], [2.85, 12.66, 3.71], [7.45, 8.76, 3.97], [2.15, 3.76, 13.98], [3.43, 2.3, 4.03], [9.5, 7.0, 11.9], [13.46, 11.93, 4.21], [12.19, 1.87, 6.23], [0.18, 4.03, 4.12], [11.0, 3.01, 9.83], [4.38, 0.55, 9.0], [13.07, 3.25, 2.18], [0.54, 0.94, 9.58], [10.71, 5.89, 1.9], [0.65, 7.51, 2.1], [6.46, 4.93, 5.21], [0.78, 9.29, 7.53], [12.71, 4.64, 9.88], [5.17, 5.28, 2.39], [9.86, 6.88, 5.88], [8.57, 1.34, 2.16], [9.73, 11.14, 13.15], [10.48, 12.65, 6.21], [10.97, 4.9, 6.1], [0.97, 13.72, 4.6], [4.95, 2.19, 11.92], [7.32, 5.47, 1.56], [1.77, 0.51, 0.83], [6.38, 1.84, 2.9], [3.8, 4.2, 12.37], [1.03, 8.02, 4.35], [10.64, 7.69, 8.1], [11.8, 12.82, 10.68], [0.33, 3.95, 8.31], [4.4, 13.18, 5.44], [12.21, 1.15, 2.82], [7.66, 9.51, 1.76], [4.68, 11.98, 11.58], [11.01, 0.34, 7.71]]}}, "density": {"method": "The volume that VASP's r²SCAN+rVV10 gave after the learned potential's quench.", "known_error": "It was about 4% under the measured density in 32 chalcogenide glasses and films.", "g_per_cm3": 3.72}, "thermal_conductivity": {"method": "Calculated by the harmonic theory of Allen and Feldman, in r²SCAN+rVV10 without spin, by our plane-wave PAW DFT code. That relaxed the cell's atoms again at its volume, to 0.003 eV/Å, and found its force constants by perturbation theory, at 420 eV and Γ. They were interpolated to 4×4×4 wavevectors. The long-ranged forces of the Born charges are left out in this cell, where the filled and empty levels at that k-point, which may be a defect's, lie within 0.5 eV, and the levels there are smeared by 0.05 eV. A mode's diffusivity sums its couplings to the others by the heat flux, and we gave that sum's delta function a Gaussian's standard deviation of 0.44 meV, which is four spacings of the lower half of the modes. The modes have Bose–Einstein statistics, and the structure is frozen at every temperature. Anharmonicity, the long free paths of sound waves, any electrons' heat and a film's interfaces are left out.", "known_error": "It usually reads low, and it failed its check on changes. For about 35 chalcogenide glasses and films at room temperature, it gave a median of about 0.75 of the measured value, and 0.6 to 1.15 for eight in ten. Most bulk selenides read about 0.7, as did Ge₂Sb₂Te₅, the best-measured film, while one laboratory's films and two Te-rich glasses mostly read high. It followed the changes among bulk Ge–Ga–Se glasses, but among like tellurides it did worse than assuming none. Other temperatures are unchecked, and many such glasses soften or crystallise below 600 K.", "at_300_k_w_per_m_k": 0.136, "along_x_y_and_z_at_300_k_w_per_m_k": [0.147, 0.134, 0.127], "by_temperature_w_per_m_k": {"100 K": 0.125, "150 K": 0.131, "200 K": 0.134, "250 K": 0.135, "300 K": 0.136, "400 K": 0.137, "500 K": 0.137, "600 K": 0.137}}, "run_times": ["r²SCAN+rVV10 relaxation, perturbation theory and Allen–Feldman sums in our DFT code (100 atoms): 2,633 s on 16 vCPUs (AMD EPYC)."]}